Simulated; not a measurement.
{"formula": "CaCu4Au8", "space_group": "I4/mmm", "property": "relaxed structure and formation energy", "method": {"name": "r²SCAN", "program": "dft", "known_error": "On alloys and other crystals with few anions or none in our tests, it missed measured formation enthalpies by 0.05 eV per atom and volumes by 1.5% on average. Its competing phases and elements may have used any of our builds. Put on one zero, their energies agreed within 0.13 meV per atom in nine of ten, but about one magnetic run in fifty ended in another state."}, "notes": ["A learned potential took the relaxation's first steps, and DFT finished it. No distortion of lower symmetry was looked for, except any that an order of spins or orbitals brings, so the crystal may be unstable against one.", "The values with spin–orbit coupling rest on a further run, with no atom moved. All the others leave it out.", "The hull is built from a list of measured and predicted phases of these elements, in the same method. Most of those were relaxed by a learned potential and then loosely by DFT, which in a few left the potential's cell as it was.", "In our tests the cohesive energies of 22 transition metals missed by 0.4 eV per atom on average, and a compound carries its elements' errors in proportion.", "The states at the Fermi level are averaged over about 0.1 eV.", "A label such as Au1 counts that element's sites, in the structure's order.", "The formation energy is relative to fcc Ca, fcc Cu and fcc Au.", "Our list of phases has no other structure of this formula, so none was compared."], "values": {"formation_energy_eV_per_atom": -0.247, "energy_above_hull_meV_per_atom": 0, "cohesive_energy_eV_per_atom": 3.71, "band_gap_eV": 0.0, "states_at_fermi_level_per_eV_per_atom": 0.26, "unenhanced_sommerfeld_coefficient_mJ_per_K2_per_mol_of_atoms": 0.61, "density_g_per_cm3": 14.31, "volume_Å3_per_atom": 16.69, "magnetic_order": "none", "formation_energy_with_spin_orbit_eV_per_atom": -0.251, "band_gap_with_spin_orbit_eV": 0.0, "states_at_fermi_level_with_spin_orbit_per_eV_per_atom": 0.26, "dimensions_of_bonding": 3, "is_polar": false, "nearest_neighbours_Å": {"Cu–Au": 2.64, "Ca–Au": 3.05}, "neighbours": {"Ca": "12 Au (4 at 3.05 and 8 at 3.31 Å) and 8 Cu at 3.47 Å", "Cu": "8 Au (4 at 2.64 and 4 at 2.74 Å), 2 Cu at 2.64 Å and 2 Ca at 3.47 Å [icosahedron]", "Au1": "4 Cu at 2.74 Å, 9 Au (5 at 2.84 to 2.96 and 4 at 3.37 Å) and 1 Ca at 3.05 Å", "Au2": "4 Cu at 2.64 Å, 6 Au (2 at 2.83, 2 at 2.84 and 2 at 2.93 Å) and 2 Ca at 3.31 Å [distorted icosahedron]"}, "lowest_mixture_of_other_formulas": [{"formula": "CuAu", "space_group": "P4/mmm", "share_of_atoms": 0.615, "formation_energy_eV_per_atom": -0.055, "structure_is_from": "the Materials Project"}, {"formula": "Ca2Au7", "space_group": "Cmcm", "share_of_atoms": 0.277, "formation_energy_eV_per_atom": -0.571, "structure_is_by_analogy": true}, {"formula": "CaAu6", "space_group": "C2/c", "share_of_atoms": 0.108, "formation_energy_eV_per_atom": -0.388, "structure_is_from": "OQMD"}], "energy_above_that_mixture_meV_per_atom": -13}, "structure": {"cell": {"a": 9.066, "c": 5.281}, "sites": [["Ca", "2a", 0, 0, 0], ["Cu", "8f", 0.25, 0.25, 0.25], ["Au", "8i", 0.3369, 0, 0], ["Au", "8j", 0.279, 0.5, 0]], "relaxed_in": "r²SCAN", "before_relaxation": {"source": "a calculated one from the Open Quantum Materials Database", "space_group": "I4/mmm", "cell": {"a": 9.199, "c": 5.303}, "sites": [["Ca", "2a", 0, 0, 0], ["Cu", "8f", 0.25, 0.25, 0.25], ["Au", "8i", 0.3389, 0, 0], ["Au", "8j", 0.2802, 0.5, 0]]}}, "notes_on_the_results": {"notes": ["The relaxed crystal is itself among the listed phases, one from OQMD.", "No lower state came from starting with parallel spins."]}, "run_times": {"relaxation_and_ground_state": ["The learned potential PET-MAD, first guess at the structure, which DFT may not use (13 atoms): 13 s on 4 vCPUs (AMD EPYC).", "r²SCAN single point, 5 runs (13 atoms): from 14 s (160 k-points, light settings) to 38 s (160 k-points, spin-polarised, light settings) on 4 vCPUs (Intel Xeon), summing to 2.1 min.", "r²SCAN relaxation, 2 runs (13 atoms): 7 s (384 k-points, 4 steps) and 9 s (160 k-points, 5 steps) on 16 vCPUs (AMD EPYC).", "r²SCAN single point with band energies (13 atoms, 256 k-points, bands at 140 k-points): 10 s on 16 vCPUs (AMD EPYC).", "r²SCAN single point with density of states (13 atoms, 6×6×6 k-mesh, 12×12×12 k-mesh for the density of states): 24 s on 16 vCPUs (Intel Xeon).", "r²SCAN+SOC single point with density of states (13 atoms, 6×6×6 k-mesh, 12×12×12 k-mesh for the density of states): 2.0 min on 16 vCPUs (Intel Xeon).", "Together these used 55 vCPU-minutes."]}}